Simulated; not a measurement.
{"formula": "PuB4", "space_group": "P4/mbm", "property": "electric field gradients and quadrupole couplings", "method": {"name": "r²SCAN", "program": "dft", "known_error": "In our tests on 74 crystals, none a known magnet or with a U, 83 quadrupole couplings lay typically 10% from the measured ones, but small ones can be far off, and in four salts with nearly degenerate d orbitals Fe's Mössbauer splittings were mostly 1.6 to 3 times too large."}, "notes": ["The gradients are for atoms at rest. Vzz is the tensor's principal value of largest size. A coupling is the size of eQVzz/h, for the isotope's tabulated quadrupole moment Q (Stone, IAEA, INDC(NDS)-0833, 2021). A site's number counts its element's sites in the structure's order.", "Spin–orbit coupling is left out, which can move the gradients at and beside Pu. In our tests it moved some heavy elements' by next to nothing, and Bi's in Bi₂Se₃ by over half.", "The remaining notes are on the crystal's structure and ground state.", "A partly filled 5f shell has several states in r²SCAN, and a calculation can end in one that is up to 0.1 eV per atom above the lowest, with another gap and another ranking of the magnetic orders. In our tests, r²SCAN's volumes for metals with moments on plutonium ran from 6% too small to 10% too large.", "The ground state's moments on plutonium are the spins alone, without the orbital moments that spin–orbit coupling brings. The real moments on plutonium, and their order, may be quite different, and in many such metals they vanish.", "DFT can miss strong correlation in the 5f bands of plutonium, so the real states at the Fermi level may be quite different.", "r²SCAN can give a metal moments that are too large, or that the real one lacks, and can choose the wrong order."], "caution": "The crystal's structure or ground state is in some doubt; see the notes after the results.", "structure": {"cell": {"a": 7.116, "c": 4.039}, "sites": [["Pu", "4g", 0.1867, 0.6867, 0], ["B", "4e", 0, 0, 0.2019], ["B", "4h", 0.4123, 0.9123, 0.5], ["B", "8j", 0.038, 0.1765, 0.5]], "relaxed_in": "r²SCAN", "starting_structure": "a measured one from the Crystallography Open Database"}, "values": {"sites": {"Pu": {"Vzz_1e21_V_per_m2": null}, "B1": {"Vzz_1e21_V_per_m2": -0.75, "asymmetry": 0.0, "Vzz_axis": "along c (towards a neighbouring B)", "isotope": "11B", "quadrupole_coupling_size_MHz": 0.732, "highest_NQR_line_MHz": 0.366}, "B2": {"Vzz_1e21_V_per_m2": 1.2, "asymmetry": 0.1, "Vzz_axis": "along c", "isotope": "11B", "quadrupole_coupling_size_MHz": 1.17, "highest_NQR_line_MHz": 0.588}, "B3": {"Vzz_1e21_V_per_m2": -0.79, "asymmetry": 0.55, "Vzz_axis": "at right angles to c (towards a neighbouring B)", "isotope": "11B", "quadrupole_coupling_size_MHz": 0.775, "highest_NQR_line_MHz": 0.406}}}, "ground_state": {"method": "r²SCAN", "program": "dft", "energy_above_hull_meV_per_atom": 0, "magnetic_order": "antiferromagnetic"}, "notes_on_the_results": {"notes": ["In 10²¹ V/m², Vzz comes out as +18.8 (asymmetry 0.64) at Pu. That isn't given as a value, since the f shell may be partly filled, and this calculation can't be relied on for which of its orbitals are filled.", "By Löwdin's projections, B1's p orbital along the axis of Vzz holds 0.86 electrons, and the two across it 0.79 each on average; B2's p orbital along the axis of Vzz holds 0.76 electrons, and the two across it 0.86 each on average; B3's p orbital along the axis of Vzz holds 0.86 electrons, and the two across it 0.77 each on average. These counts move charge from anions to cations, so they compare only between sites with like neighbours, and to about 0.03 electron. In our tests an imbalance of under 0.2 electron followed the gradient poorly.", "The gradients are those of the magnetic state, whose order, uneven filling of the orbitals or slight distortion can give a site a gradient or an asymmetry that the structure's symmetry forbids. Where it makes a site's atoms differ, the largest is given. Vzz runs from −0.75 to −0.63 at B1 and from −0.79 to −0.74 at B3. An NQR line leaves out the hyperfine field of that order, which would split it.", "The remaining notes are on the crystal's structure and ground state.", "In its magnetic order, a distortion shifts atoms by up to 0.01 Å, which is averaged out in the structure that is given."]}, "run_times": {"this_property": ["r²SCAN single point with electric field gradients, 2 runs (40 atoms, spin-polarised): 24 s (5×5×5 k-mesh) and 47 s (256 k-points) on 16 vCPUs (AMD EPYC).", "r²SCAN single point (40 atoms, 6×6×6 k-mesh, spin-polarised): 47 s on 16 vCPUs (AMD EPYC).", "Together these used 31 vCPU-minutes."]}}